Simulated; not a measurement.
{"formula": "UB2O6", "space_group": "C2/c", "property": "relaxed structure and formation energy", "method": {"name": "r²SCAN+rVV10", "program": "dft", "known_error": "On compounds of Pa to Cm in our tests, with or without rVV10, it missed over 50 measured formation enthalpies by 0.07 to 0.08 eV per atom and 147 volumes by 2.2% on average."}, "notes": ["A learned potential took the relaxation's first steps, and DFT finished it. No distortion of lower symmetry was looked for, except any that an order of spins or orbitals brings, so the crystal may be unstable against one.", "The values with spin–orbit coupling rest on a further run, with no atom moved. All the others leave it out. With Pa to Cm we haven't tested the coupling's effect on the formation energy against measurement, and it can differ much between functionals and between programs.", "The hull is built from a list of measured and predicted phases of these elements, in the same method. Most of those were relaxed by a learned potential and then loosely by DFT, which in a few left the potential's cell as it was.", "In our tests the cohesive energies of Th to Cm missed by up to 1 eV per atom.", "A label such as O1 counts that element's sites, in the structure's order.", "The formation energy is relative to α-U, α-rhombohedral B and O₂ molecules.", "Uranium has no stable isotope, so this crystal is radioactive.", "Where empty 5f levels set the gap, that in r²SCAN+rVV10 can be far narrower than a hybrid functional's, and we haven't tested it against measurement.", "With spin–orbit coupling a gap in r²SCAN+rVV10 is usually too narrow, so it needn't be nearer the real one than the gap without."], "values": {"formation_energy_eV_per_atom": -2.886, "energy_above_hull_meV_per_atom": 0, "cohesive_energy_eV_per_atom": 6.85, "band_gap_eV": 2.77, "gap_is_direct": true, "least_direct_gap_eV": 2.77, "density_g_per_cm3": 5.27, "volume_Å3_per_atom": 12.44, "magnetic_order": "none", "formation_energy_with_spin_orbit_eV_per_atom": -2.895, "band_gap_with_spin_orbit_eV": 2.4, "least_direct_gap_with_spin_orbit_eV": 2.4, "dimensions_of_bonding": 2, "is_polar": false, "nearest_neighbours_Å": {"B–O": 1.33, "U–O": 1.77}, "neighbours": {"U": "8 O (2 at 1.77 and 6 at 2.38 to 2.61 Å, the nearest two 179° apart) [distorted UO₈ hexagonal bipyramid]", "B": "3 O (1 at 1.33, 1 at 1.38 and 1 at 1.39 Å)", "O1": "1 U at 1.77 Å", "O2": "1 B at 1.33 Å and 2 U at 2.38 and 2.49 Å", "O3": "2 B at 1.38 and 1.39 Å (124° apart) and 1 U at 2.61 Å"}, "lowest_mixture_of_other_formulas": [{"formula": "B2O3", "space_group": "Cmc2_1", "share_of_atoms": 0.556, "formation_energy_eV_per_atom": -2.582, "structure_is_from": "the Materials Project"}, {"formula": "UO3", "space_group": "P2_12_12_1", "share_of_atoms": 0.444, "formation_energy_eV_per_atom": -3.24, "structure_is_from": "the Materials Project"}], "energy_above_that_mixture_meV_per_atom": -12}, "measured": ["Measured at an unlisted temperature: a = 12.504 Å, b = 4.183 Å, c = 10.453 Å and β = 122.18° (Acta Crystallographica C 43, 2031, 1987; COD 1001345). The relaxed volume is 3.2% smaller. In the measured cell, the relaxed fractional coordinates put every atom within 0.09 Å of its measured place.", "Measured: density 5.1 g/cm³ (calculated from X-ray cell, X-ray diffraction).", "Measured: formation enthalpy -2543 kJ/mol (298.15 K, reaction calorimetry).", "Measured: volume 12.85 Å³/atom (diffraction)."], "structure": {"cell": {"a": 12.511, "b": 4.169, "c": 10.215, "beta": 122.77}, "sites": [["U", "4e", 0, 0.2255, 0.25], ["B", "8f", 0.1998, 0.3682, 0.7511], ["O", "8f", 0.0913, 0.2307, 0.4565], ["O", "8f", 0.1046, 0.2586, 0.7608], ["O", "8f", 0.1994, 0.3021, 0.233]], "relaxed_in": "r²SCAN+rVV10", "before_relaxation": {"source": "a measured one from the Crystallography Open Database", "space_group": "C2/c", "cell": {"a": 12.504, "b": 4.183, "c": 10.453, "beta": 122.18}, "sites": [["U", "4e", 0, 0.2407, 0.25], ["B", "8f", 0.1987, 0.3516, 0.7491], ["O", "8f", 0.0893, 0.2439, 0.4487], ["O", "8f", 0.1026, 0.2433, 0.7562], ["O", "8f", 0.2017, 0.317, 0.2386]]}}, "notes_on_the_results": {"notes": ["Through its 8 O, U shares edges with 2 U and 2 B, and corners with 4 B. Through its 3 O, B shares an edge with 1 U, and corners with 2 U and 2 B (B–O–B 124°).", "The strongest bonds, judged by their lengths, form layers, and the shortest contact between those is B–O at 2.61 Å.", "Another structure of this formula, in space group C2, is level with the crystal, and has nearly the same volume.", "The relaxed crystal is itself among the listed phases, one from the Materials Project, and the Materials Project or the COD lists a sample in its space group.", "No moments survive from a start with parallel spins.", "The band gap is direct, at Γ. The conduction bands are as low at the zone-boundary point k = (1, 0, 0), to within 0.01 eV. Here k is in the reciprocal axes of the conventional cell."]}, "run_times": {"relaxation_and_ground_state": ["r²SCAN+rVV10 single point (18 atoms, 48 k-points, spin-polarised): 22 s on 16 vCPUs (AMD EPYC).", "r²SCAN+rVV10 single point (18 atoms, 30 k-points): 18 s on 4 vCPUs (AMD EPYC).", "r²SCAN+rVV10 relaxation, 3 runs (18 atoms): from 16 s (48 k-points, 2 steps) to 2.2 min (48 k-points, 19 steps) on 16 vCPUs (AMD EPYC), summing to 2.8 min.", "r²SCAN+rVV10 single point with band energies, 2 runs (18 atoms, 48 k-points): 11 s (bands at 28 k-points) and 12 s (bands at 90 k-points) on 16 vCPUs (AMD EPYC).", "r²SCAN+rVV10+SOC single point with band energies, 2 runs (18 atoms, 30 k-points): 41 s (bands at 12 k-points) and 4.4 min (with a search for the band edges over many further k-points) on 16 vCPUs (AMD EPYC).", "Together these used 2.3 vCPU-hours."]}}